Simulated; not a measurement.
{"formula": "C6H9Br2IN2", "space_group": "P-1", "property": "band gap", "method": {"name": "HSE06, without phonons or spin–orbit coupling, but for the values that name the coupling", "program": "dft", "known_error": ""}, "notes": ["HSE06's band edges were sought on its k-mesh, at points where the ground state's bands lie at or near their edges, and where its own levels pointed to a narrower gap. So a place that symmetry doesn't fix is usually taken from those bands, and is only rough.", "The change that spin–orbit coupling makes to the gap is from HSE06 made self-consistent with it.", "Coordinates of k are in the reciprocal axes of the conventional cell."], "values": {"band_gap_eV": 3.0, "gap_type": "indirect", "valence_top_at": "zone-boundary point k = (0.5, 0, −0.5)", "conduction_bottom_at": "near k = (0.09, −0.46, 0.13)", "least_direct_gap_eV": 3.1, "least_direct_gap_at": "zone-boundary point k = (0, 0.5, −0.5)", "band_gap_with_spin_orbit_eV": 2.89, "least_direct_gap_with_spin_orbit_eV": 2.96}, "structure": {"cell": {"a": 8.101, "b": 8.362, "c": 9.243, "alpha": 107.75, "beta": 116.44, "gamma": 97.65}, "sites": [["C", "2i", 0.0587, 0.2049, 0.4074], ["C", "2i", 0.0814, 0.7247, 0.5827], ["C", "2i", 0.0892, 0.6789, 0.4267], ["C", "2i", 0.1833, 0.2218, 0.6987], ["C", "2i", 0.1954, 0.1749, 0.5493], ["C", "2i", 0.3473, 0.0972, 0.5387], ["H", "2i", 0.0391, 0.3213, 0.8209], ["H", "2i", 0.064, 0.171, 0.2867], ["H", "2i", 0.187, 0.703, 0.6925], ["H", "2i", 0.2145, 0.5627, 0.2895], ["H", "2i", 0.281, 0.207, 0.8167], ["H", "2i", 0.2856, -0.0168, 0.4128], ["H", "2i", 0.3166, 0.5848, 0.5068], ["H", "2i", 0.4605, 0.193, 0.5469], ["H", "2i", 0.4167, 0.0561, 0.6465], ["N", "2i", 0.0452, 0.2925, 0.708], ["N", "2i", 0.2233, 0.6131, 0.408], ["I", "2i", 0.3014, 0.0617, 0.1002], ["Br", "2i", 0.1492, 0.7129, 0.0242], ["Br", "2i", 0.456, 0.4086, 0.1905]], "relaxed_in": "r²SCAN+rVV10", "starting_structure": "a measured one from the Crystallography Open Database"}, "ground_state": {"method": "r²SCAN+rVV10", "program": "dft", "energy_above_hull_meV_per_atom": 185, "band_gap_eV": 2.26, "band_gap_with_spin_orbit_eV": 2.14, "magnetic_order": "none"}, "notes_on_the_results": {"notes": ["The remaining notes are on the crystal's structure and ground state.", "Its volume ends 7% smaller than in the measured structure from which it began. The calculation leaves out thermal and zero-point expansion."]}, "run_times": {"this_property": ["HSE06 single point with band energies (40 atoms, 3×3×3 k-mesh, bands at 8 k-points): 51 s on 32 vCPUs (Intel Xeon).", "HSE06 single point with band energies (40 atoms, 8 k-points, bands at 3 k-points): 21 s on 16 vCPUs (Intel Xeon).", "HSE06+SOC single point with band energies (40 atoms, 8 k-points, bands at 3 k-points): 1.9 min on 32 vCPUs (Intel Xeon).", "Together these used 95 vCPU-minutes."]}}